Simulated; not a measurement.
{"formula": "Ca2LuRuO6", "space_group": "C2/m", "property": "band gap", "method": {"name": "HSE06, without phonons or spin–orbit coupling", "program": "dft", "known_error": "In our one test on a magnet of a 4d or 5d metal HSE06's gap was about 2 eV wider than the measured one, and in 44 magnetic insulators of 3d metals it missed by 0.7 eV on average."}, "notes": ["Whether the gap is direct is judged in the zone of the magnetic cell, which is twice as large as the crystal's primitive cell and folds its bands.", "The remaining notes are on the crystal's structure and ground state.", "r²SCAN can choose the wrong magnetic order, or give one to a crystal that really has none."], "caution": "The crystal's structure or ground state is in some doubt; see the notes after the results.", "values": {"band_gap_eV": 2.38, "gap_type": "indirect", "least_direct_gap_eV": 2.53}, "structure": {"cell": {"a": 9.601, "b": 5.647, "c": 5.627, "beta": 124.39}, "sites": [["Ca", "4i", 0.247, 0, 0.7229], ["Lu", "2a", 0, 0, 0], ["Ru", "2d", 0, 0.5, 0.5], ["O", "4i", 0.2673, 0, 0.1566], ["O", "8j", 0.0623, 0.2598, 0.3277]], "relaxed_in": "r²SCAN", "starting_structure": "a calculated one, made by putting other elements into a structure from the Materials Project or the Crystallography Open Database and relaxing it with the learned potential PET-OMat"}, "ground_state": {"method": "r²SCAN", "program": "dft", "energy_above_hull_meV_per_atom": 26, "band_gap_eV": 1.1, "magnetic_order": "antiferromagnetic"}, "notes_on_the_results": {"notes": ["The remaining notes are on the crystal's structure and ground state.", "The crystal lies 26 meV per atom above another structure of this formula, one from OQMD in space group P2_1/c.", "The ground state leaves out spin–orbit coupling, which is strong on Ru, and can change or remove the moments, and with them the order and any gap."]}, "run_times": {"this_property": ["HSE06 single point with band energies (20 atoms, 36 k-points, bands at 9 k-points, spin-polarised): 63 s on 16 vCPUs (Intel Xeon)."]}}